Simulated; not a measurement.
{"formula": "SrRhZnGa", "space_group": "R3m", "property": "electric field gradients and quadrupole couplings", "method": {"name": "r²SCAN", "program": "dft", "known_error": "In our tests on 74 crystals, 83 quadrupole couplings of various elements lay typically 10% from the measured ones, and within 25% four times in five, though small ones can be far off."}, "notes": ["The gradients are for atoms at rest. Vzz is the tensor's principal value of largest size. A coupling is the size of eQVzz/h, for the isotope's tabulated quadrupole moment Q (Stone, IAEA, INDC(NDS)-0833, 2021)."], "caution": "Some of these results are doubtful; see the notes after them.", "values": {"sites": {"Sr": {"Vzz_1e21_V_per_m2": -8.09, "asymmetry": 0.0, "isotope": "87Sr", "quadrupole_coupling_size_MHz": 59.7, "highest_NQR_line_MHz": 9.94}, "Rh": {"Vzz_1e21_V_per_m2": 7.54, "asymmetry": 0.0}, "Zn": {"Vzz_1e21_V_per_m2": 9.32, "asymmetry": 0.0, "isotope": "67Zn", "quadrupole_coupling_size_MHz": 27.5, "highest_NQR_line_MHz": 8.25}, "Ga": {"Vzz_1e21_V_per_m2": 13.5, "asymmetry": 0.0, "Vzz_axis": "along c", "isotope": "69Ga", "quadrupole_coupling_size_MHz": 56.0, "highest_NQR_line_MHz": 28.0}}}, "structure": {"cell": {"a": 4.341, "c": 16.353}, "sites": [["Sr", "3a", 0, 0, 0], ["Rh", "3a", 0, 0, 0.1885], ["Zn", "3a", 0, 0, 0.8108], ["Ga", "3a", 0, 0, 0.5241]], "relaxed_in": "r²SCAN", "starting_structure": "a calculated one from the Alexandria database"}, "ground_state": {"method": "r²SCAN", "program": "dft", "energy_above_hull_meV_per_atom": 61, "magnetic_order": "none"}, "notes_on_the_results": {"notes": ["By Löwdin's projections, Ga's p orbital along the axis of Vzz holds 0.79 electrons, and the two across it 0.93 each on average. These counts move charge from anions to cations, so they compare only between sites with like neighbours, and to about 0.03 electron. In our tests an imbalance of under 0.2 electron followed the gradient poorly.", "At Sr, Rh and Zn, a coarser mesh of k-points may change the gradient by up to a quarter, or by 0.04 × 10²¹ V/m² where it is small."]}, "run_times": {"this_property": ["r²SCAN single point with electric field gradients, 2 runs (4 atoms): 14 s (5,324 k-points) and 28 s (12,544 k-points) on 16 vCPUs (AMD EPYC).", "r²SCAN single point (4 atoms, 2,560 k-points): 45 s on 4 vCPUs (AMD EPYC).", "Together these used 14 vCPU-minutes."]}}